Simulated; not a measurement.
{"what": "The passage of one Sr atom through monolayer 1H-MoS₂ with O in place of both S atoms of one column.", "series": ["Metals through monolayer 1H-MoS₂ with O in place of both S atoms of one column (the metal changes)", "Sr through openings in monolayer 1H-MoS₂ (the opening changes)"], "method": "Plane-wave PAW DFT in our DFT code, with a smooth cutoff about 540 eV, Gaussian smearing of 0.01 eV, a dipole correction and a search for lower electronic states at each minimum and top. Structures, and every value that names no other method, are from r²SCAN+rVV10 on Γ alone, at its own lattice constant. The values of HSE06+rVV10, rev-vdW-DF2, RPBE are single points at those structures, and not their own minima or saddles. HSE06's rVV10 has our DFT code's own fitted damping. RPBE has no dispersion. Each value under energies includes the change that r²SCAN+rVV10 gave on a Γ-centred 3×3 k-mesh. The periodic cell is neutral, with one guest, and the sheet free-standing, with no substrate, metal film or field. Energies are static, with no zero-point or thermal terms, and with collinear spin and no spin–orbit coupling.", "search": "The learned potential PET-MAD-S 1.6 proposed the structures: it dropped the atom on up to ten spots of each face (or of one, where they're alike) and put it at 16 random places in the sheet, all within 2.4 Å of the defect's middle, and relaxed 7 ways through, of which 3 had their minima relaxed in DFT. The minima and tops given here were then relaxed in r²SCAN+rVV10, with every atom free and the cell fixed, the tops by a climbing elastic band. The atom was also dropped into the widest channel in r²SCAN+rVV10 itself. The path is the lowest over all those hops, which may be joined through copies by symmetry. Hops that looked far lower than the highest weren't climbed. No path was tried on which the atom stays behind in place of one of the sheet's, so a lower route may exist. The landings and the path were chosen on the coarser k-mesh. In choosing the deepest minimum, one more within 0.15 eV of the lowest was also compared on the finer one.", "lab_check": "The barriers are unchecked, as we found no measured one for a metal's passage through a known opening. Against related measurements, mostly on supported sheets or bulk crystals, r²SCAN+rVV10 missed two of our marks. Taking a top under the free atom's energy plus 0.3 eV as passable, it gave 4 of 5 reported outcomes (3 of them inferred with DFT's help), but not the only one that was blocked, Au at bilayer silica. For K on graphene it gave a binding 46% (0.46 eV) stronger, and a height just over 7% lower, than those on graphite, against marks of 25% and 7%. It met our marks on 6 bond lengths in graphene's holes (1.2% off on average; 4 are EXAFS fits of N-doped carbon powders) and on adatoms' sites and magnetism (5 of 6 right, but not Co's site).", "known_errors": "The search can miss a lower path or minimum. A second one, with other random starts and twice the effort, moved 5 of 58 random cases' barriers by over 0.1 eV: one down by 0.4 eV (53%), and four up by 8 to 14%. Another learned potential led DFT to a barrier over 0.1 eV lower in 2 of 27 (by 4 to 5%), and to such a deeper minimum in 1 of 28 (by 7% of its binding). Cells about twice as large moved 10 barriers by 0.05 eV on average (1.5% of their mean, but 45% of the smallest), and their binding energies by up to 7%, though the cases that depend most on the k-mesh weren't among them. In 4 cases VASP, on the same structures, differed by up to 0.02 eV in the barrier (at most 8%) and up to 0.13 eV in the binding energy (29% of that one).", "definitions": "A minimum counts if the guest has pulled none of the sheet's atoms from its place and lies within 3.2 Å of the defect's axis, or else only where no other was found. A landing is the lowest such one that an atom dropped from that side relaxed into, which can lie within the sheet, or at which the proposed paths stopped at over 2.1 Å from the middle on that side, if the way from there has the same top. A barrier is the path's top over that landing, so it leaves out the energy to get away again afterwards. The binding energy is the free atom's and the empty sheet's, less that of the deepest minimum that counts, which needn't lie on the path. A height is over the sheet's middle plane, as that lies about the atom. The solid metal is fcc Sr.", "doubts": ["Some of these results are doubtful; see the notes after them."], "empty_sheet": {"cell": "Mo27S52O2", "unstrained_lattice_constant_A": 3.172, "faces_are_alike": true, "widest_straight_channel_radius_to_the_nuclei_A": 1.77, "cell_moment_muB": {"r²SCAN+rVV10": 0.0, "HSE06+rVV10": 0.0, "rev-vdW-DF2": 0.0, "RPBE": 0.0}, "highest_filled_and_lowest_empty_level_from_the_upper_vacuum_eV": {"r²SCAN+rVV10": [-6.11, -4.48], "HSE06+rVV10": [-6.43, -4.36]}, "about": "This is the lowest form that was found from starts near the plain cut. One whose atoms have hopped to other sites could be lower.", "largest_move_as_the_opening_relaxed_A": 0.16}, "free_atom_moment_muB": {"r²SCAN+rVV10": 0.0, "HSE06+rVV10": 0.0, "rev-vdW-DF2": 0.0, "RPBE": 0.0}, "outcome": "In r²SCAN+rVV10 the cell's moment is 2 μB at the upper landing and 0 at the top, so the barrier assumes that the spin changes freely on the way.", "energies": {"barrier_from_above_eV": {"r²SCAN+rVV10": 7.36, "HSE06+rVV10": 6.67, "rev-vdW-DF2": 6.96, "RPBE": 7.32}, "binding_energy_eV": {"r²SCAN+rVV10": 2.68, "HSE06+rVV10": 2.57, "rev-vdW-DF2": 1.98, "RPBE": 1.26}, "top_over_the_free_atom_eV": {"r²SCAN+rVV10": 4.68, "HSE06+rVV10": 4.1, "rev-vdW-DF2": 4.98, "RPBE": 6.06}, "deepest_minimum_over_the_solid_metal_eV": {"r²SCAN+rVV10": -0.7}, "top_over_the_solid_metal_eV": {"r²SCAN+rVV10": 6.66}, "deepest_minimum_over_an_adatom_on_the_perfect_sheet_eV": {"r²SCAN+rVV10": -0.92, "HSE06+rVV10": -0.99, "rev-vdW-DF2": -0.68, "RPBE": -0.56}, "top_over_an_adatom_on_the_perfect_sheet_eV": {"r²SCAN+rVV10": 6.44, "HSE06+rVV10": 5.68, "rev-vdW-DF2": 6.28, "RPBE": 6.76}}, "agreement": {"barrier_from_above": "The 4 functionals span 0.69 eV (9% of r²SCAN+rVV10's value), and agree on the sign.", "binding_energy": "The 4 functionals span 1.42 eV (53% of r²SCAN+rVV10's value), and agree on the sign.", "top_over_the_free_atom": "The 4 functionals span 1.96 eV (42% of r²SCAN+rVV10's value), and agree on the sign."}, "rates": {"about": "log₁₀ of the passages a second of an atom at the upper landing, by Arrhenius's law with an assumed, and not calculated, attempt frequency of 10¹³ per second. It leaves out getting away on the far side, and the atom's leaving by easier ways.", "at_100_C": {"r²SCAN+rVV10": -86.4, "HSE06+rVV10": -77.1, "rev-vdW-DF2": -81.0, "RPBE": -85.9, "spread_in_decades": 9.3}, "at_400_C": {"r²SCAN+rVV10": -42.1, "HSE06+rVV10": -36.9, "rev-vdW-DF2": -39.1, "RPBE": -41.8, "spread_in_decades": 5.2}}, "landing_from_above": {"height_A": 3.18, "nearest_neighbours_A": {"O": [2.22], "S": [2.88, 2.89], "Mo": [3.52, 3.54]}, "guest_hirshfeld_moment_muB": 0.0, "guest_bader_charge_e": 1.64, "largest_move_of_a_sheet_atom_A": 0.07, "cell_moment_muB": {"r²SCAN+rVV10": 2.0, "HSE06+rVV10": 2.0, "rev-vdW-DF2": 2.0, "RPBE": 2.0}, "about_the_moments": "On the finer k-mesh r²SCAN+rVV10 gives the cell 1.56 μB, so these moments, and the splitting of any levels, come partly from the coarser one.", "highest_filled_and_lowest_empty_level_from_the_upper_vacuum_eV": {"r²SCAN+rVV10": [-3.42, -3.19], "HSE06+rVV10": [-3.56, -3.09]}}, "top_of_the_path": {"height_A": -0.0, "nearest_neighbours_A": {"O": [2.2, 2.2], "Mo": [2.39, 2.84, 2.84, 3.33, 3.33], "S": [2.99, 2.99, 2.99, 2.99]}, "guest_hirshfeld_moment_muB": 0.0, "guest_bader_charge_e": 1.29, "sheet_bonds_opened": ["Mo–O from 2.06 to 4.40 Å", "Mo–O from 2.06 to 4.40 Å"], "sheet_bonds_made": ["Mo–S from 4.10 to 2.45 Å", "Mo–S from 4.10 to 2.45 Å"], "largest_move_of_a_sheet_atom_A": 1.84, "cell_moment_muB": {"r²SCAN+rVV10": 0.0, "HSE06+rVV10": 0.0, "rev-vdW-DF2": 0.0, "RPBE": 0.0}, "highest_filled_and_lowest_empty_level_from_the_upper_vacuum_eV": {"r²SCAN+rVV10": [-5.53, -4.85], "HSE06+rVV10": [-5.89, -4.78]}, "energy_of_bending_the_sheet_alone_eV": 7.66}, "path": {"about": "From above to below, in r²SCAN+rVV10, without the finer mesh. Energies count from the landing from above, and the images' include the smearing's entropy.", "steps": [{"minimum_eV": 0.0, "height_A": 3.18, "nearest_neighbours_A": {"O": [2.22], "S": [2.88, 2.89], "Mo": [3.52, 3.54]}}, {"hop": "climbed", "top_eV": 7.61, "images_height_A": [3.18, 3.05, 2.86, 1.43, -0.0, -1.52, -2.79, -3.06, -3.18], "images_eV": [0.0, 1.09, 3.23, 6.1, 7.61, 5.9, 3.32, 0.85, 0.0], "images_cell_moment_muB": [2.0, 0.0, 0.0, 0.0, 0.0, 0.0, 0.0, 2.0, 2.0]}, {"minimum_eV": 0.0, "height_A": -3.18, "nearest_neighbours_A": {"O": [2.22], "S": [2.88, 2.89], "Mo": [3.52, 3.54]}}], "crosses_this_far_from_the_axis_A": 1.1, "higher_paths_tops_eV": [8.01, 8.89]}, "structures": {"about": "Cartesian positions in Å, from r²SCAN+rVV10, of the guest and of 24 of the sheet's atoms about its way.", "cell": [[14.276, 8.242, 0.0], [-14.276, 8.242, 0.0], [0.0, 0.0, 17.0]], "empty": ["Mo 3.14 -1.81 0.00", "Mo 1.46 0.84 0.00", "S 3.10 0.01 1.55", "S 3.10 0.01 -1.55", "Mo 4.72 0.92 0.00", "Mo -1.46 0.84 0.00", "O 0.00 0.00 1.17", "O 0.00 0.00 -1.17", "S -1.56 2.68 1.55", "S -1.56 2.68 -1.55", "Mo 0.00 3.63 0.00", "S 1.56 2.68 1.55", "S 1.56 2.68 -1.55", "Mo 3.16 3.63 0.00", "S 4.75 2.74 1.56", "S 4.75 2.74 -1.56", "Mo -3.14 -1.81 0.00", "S -1.54 -2.69 1.55", "S -1.54 -2.69 -1.55", "Mo 0.00 -1.69 0.00", "S 1.54 -2.69 1.55", "S 1.54 -2.69 -1.55", "S -3.10 0.01 1.55", "S -3.10 0.01 -1.55"], "landing_from_above": ["Sr 0.81 -0.45 3.17", "Mo 3.16 -1.83 -0.01", "Mo 1.47 0.87 -0.03", "S 3.13 0.02 1.54", "S 3.13 0.02 -1.55", "Mo 4.76 0.93 0.01", "Mo -1.52 0.87 -0.04", "O -0.04 0.02 1.17", "O -0.01 0.01 -1.16", "S -1.58 2.69 1.53", "S -1.58 2.70 -1.57", "Mo -0.01 3.63 -0.01", "S 1.55 2.67 1.55", "S 1.58 2.70 -1.55", "Mo 3.17 3.64 0.02", "S 4.77 2.75 1.56", "S 4.76 2.75 -1.54", "Mo -3.15 -1.81 -0.01", "S -1.54 -2.68 1.55", "S -1.55 -2.71 -1.55", "Mo -0.01 -1.71 -0.03", "S 1.55 -2.72 1.54", "S 1.55 -2.72 -1.54", "S -3.12 0.02 1.53", "S -3.13 0.01 -1.57"], "top_of_the_path": ["Sr 0.98 0.57 0.00", "Mo 3.24 -1.88 0.00", "Mo 3.06 1.76 0.00", "S 3.45 -0.05 1.57", "S 3.45 -0.05 -1.57", "Mo 5.21 0.68 0.00", "Mo -1.85 0.66 0.00", "O -0.60 -0.35 1.22", "O -0.60 -0.35 -1.22", "S -1.54 2.58 1.52", "S -1.54 2.58 -1.52", "Mo -0.01 3.74 0.00", "S 1.68 3.01 1.57", "S 1.68 3.01 -1.57", "Mo 3.19 4.18 0.00", "S 4.73 2.73 1.51", "S 4.73 2.73 -1.51", "Mo -3.34 -1.93 0.00", "S -1.79 -2.87 1.60", "S -1.79 -2.87 -1.60", "Mo -0.35 -1.94 0.00", "S 1.46 -2.62 1.52", "S 1.46 -2.62 -1.52", "S -3.38 -0.12 1.60", "S -3.38 -0.12 -1.60"]}, "notes_on_the_results": {"doubts": ["The finer k-mesh moved r²SCAN+rVV10's binding energy from 2.96 to 2.68 eV, so it probably depends on the cell's size too. On that mesh the guest leaves a band partly filled, which at this coverage costs an energy that a lone atom wouldn't pay.", "The finer k-mesh moved r²SCAN+rVV10's barrier from 7.61 to 7.36 eV, so it probably depends on the cell's size too. On that mesh the guest leaves a band partly filled, which at this coverage costs an energy that a lone atom wouldn't pay."]}, "run_times": ["relaxation with r²SCAN+rVV10 in our DFT code (3 atoms): 6 s on 8 vCPUs (AMD EPYC).", "starting structures, relaxed by the learned potential PET-MAD-S 1.6 (81 atoms): 46 s on 4 vCPUs (AMD EPYC).", "r²SCAN+rVV10 relaxations in our DFT code, with searches for lower electronic states, 8 runs (81 to 82 atoms): 117 to 1,848 s each on 16 vCPUs (AMD EPYC, Intel Xeon).", "a search for resting places and paths, by the learned potential PET-MAD-S 1.6 (82 atoms): 1,100 s on 8 vCPUs (AMD EPYC).", "r²SCAN+rVV10 climbing elastic band in our DFT code, with a search for lower electronic states at its top, 3 runs (82 atoms): 2,271 to 3,637 s each on 16 vCPUs (AMD EPYC, Intel Xeon).", "single points in our DFT code, with searches for lower electronic states, by r²SCAN+rVV10, rev-vdW-DF2, RPBE, 5 runs (1 to 82 atoms): 61 to 1,765 s each on 16 vCPUs (AMD EPYC, AMD EPYC 9755, Intel Xeon).", "HSE06+rVV10 single point in our DFT code, started from r²SCAN+rVV10's, with searches for lower electronic states, 3 runs (1 to 82 atoms): 23 to 105 s each on one H100.", "single points in our DFT code, with searches for lower electronic states, by r²SCAN+rVV10 (81 atoms): 253 s on 16 vCPUs (Intel Xeon).", "HSE06+rVV10 single point in our DFT code, started from r²SCAN+rVV10's, with searches for lower electronic states (81 atoms): 44 s on one H200.", "r²SCAN+rVV10 relaxation of the solid metal in our DFT code (1 atoms): 98 s on 8 vCPUs (Intel Xeon)."]}